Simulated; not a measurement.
{"formula": "Li3CuH4", "space_group": "Pmn2_1", "property": "electric field gradients and quadrupole couplings", "method": {"name": "r²SCAN", "program": "dft", "known_error": "In our tests on 74 crystals, 83 quadrupole couplings of various elements lay typically 10% from the measured ones, and within 25% four times in five, though small ones can be far off."}, "notes": ["The gradients are for atoms at rest. Vzz is the tensor's principal value of largest size. A coupling is the size of eQVzz/h, for the isotope's tabulated quadrupole moment Q (Stone, IAEA, INDC(NDS)-0833, 2021). A site's number counts its element's sites in the structure's order.", "Our tests had no ²H.", "The remaining notes are on the crystal's structure and ground state.", "The gap in r²SCAN is typically 20 to 30% too narrow, by our tests."], "values": {"sites": {"Li1": {"Vzz_1e21_V_per_m2": 0.043, "asymmetry": 0.51, "isotope": "7Li", "quadrupole_coupling_size_MHz": 0.042, "highest_NQR_line_MHz": 0.022}, "Li2": {"Vzz_1e21_V_per_m2": -0.03, "asymmetry": 0.67, "isotope": "7Li", "quadrupole_coupling_size_MHz": 0.029, "highest_NQR_line_MHz": 0.016}, "Cu": {"Vzz_1e21_V_per_m2": -0.68, "asymmetry": 0.68, "Vzz_axis": "along a", "isotope": "63Cu", "quadrupole_coupling_size_MHz": 3.63, "highest_NQR_line_MHz": 1.95}, "H1": {"Vzz_1e21_V_per_m2": 0.58, "asymmetry": 0.11, "isotope": "2H", "quadrupole_coupling_size_MHz": 0.04, "highest_NQR_line_MHz": 0.031}, "H2": {"Vzz_1e21_V_per_m2": 0.52, "asymmetry": 0.21, "isotope": "2H", "quadrupole_coupling_size_MHz": 0.036, "highest_NQR_line_MHz": 0.029}, "H3": {"Vzz_1e21_V_per_m2": 0.57, "asymmetry": 0.12, "isotope": "2H", "quadrupole_coupling_size_MHz": 0.04, "highest_NQR_line_MHz": 0.031}}}, "structure": {"cell": {"a": 5.96, "b": 5.168, "c": 4.689}, "sites": [["Li", "2a", 0, 0.1323, 0], ["Li", "4b", 0.2472, 0.3246, 0.4985], ["Cu", "2a", 0, 0.8155, 0.4957], ["H", "2a", 0, 0.1203, 0.5896], ["H", "2a", 0, 0.8079, 0.15], ["H", "4b", 0.2318, 0.6768, 0.5951]], "relaxed_in": "r²SCAN", "starting_structure": "a calculated one from the Alexandria database"}, "ground_state": {"method": "r²SCAN", "program": "dft", "energy_above_hull_meV_per_atom": 3, "magnetic_order": "none"}, "notes_on_the_results": {"notes": ["By Löwdin's projections, Cu's d orbitals hold 9.81 electrons, and dxy + dx²−y² − (dxz + dyz)/2 − dz² is 0.00, with z along the axis of Vzz. These counts move charge from anions to cations, so they compare only between sites with like neighbours, and to about 0.03 electron. A positive imbalance makes Vzz more positive, but uneven p orbitals, which aren't counted, often outweigh it."]}, "run_times": {"this_property": ["r²SCAN single point with electric field gradients (16 atoms, 280 k-points): 23 s on 4 vCPUs (Intel Xeon).", "r²SCAN single point (16 atoms, 280 k-points): 46 s on 4 vCPUs (Intel Xeon).", "Together these used 4.6 vCPU-minutes."]}}